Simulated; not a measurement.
{"formula": "NbSe2Cl2", "space_group": "P-1", "property": "point defect", "of": {"defect": "Cl vacancy", "site": ["Cl", "2i", 0.4229, 0.8534, 0.2175]}, "method": {"name": "DD-RSH-CAM supercell at one k-point, with the atoms held where r²SCAN+rVV10 left them after a search in PBEsol, and corrected for its size", "program": "VASP 6.6.1, with our DFT code for the band gap and the permittivities, our DFT code for the search for higher spins, and pydefect 0.10.1 for the correction", "known_error": "Seven anion vacancies' levels were 0.2 eV from measured ones on average."}, "notes": ["Charges from +3 to −1 were calculated, in a supercell of 50 atoms whose images lie 10.3 Å apart. There, at one mean-value k-point, away from Γ, VASP relaxed twelve defect structures with PBEsol, and then, with r²SCAN+rVV10, the best at each charge that the defect held. A relaxation stops, often at its first step in the second functional, once it is predicted to gain under 4 meV more in the first or 8 meV in the second, and that gain is counted. One that runs out of steps may have up to 50 meV left. The size correction (after Kumagai and Oba) uses a static permittivity of 4.8 to 8.5 by axis. Of two sites it is on the one that is lowest at a charge of +1, by 0.01 eV in PBEsol. Its other charges were started only there, and on another site its levels may differ.", "VASP then ran DD-RSH-CAM on three of the defect's structures and on the perfect cell, with the atoms held. Those are the states that were stable in r²SCAN or might become so, and the hybrid hasn't tested any other charge. The valence-band top is the perfect cell's highest level, moved by r²SCAN's step from its k-point to the true top, and the gap of 2.4 eV is DD-RSH-CAM's by our DFT code. DD-RSH-CAM's share of exact exchange falls from 100% at short range to 18% at long range, which is the inverse of the crystal's electronic permittivity, and is half way between at 0.4 Å. Where a band edge is made of d levels whose shell isn't full, DD-RSH-CAM's gap can be far too wide: by 1 to 3 eV in the monoxides from MnO to NiO (Liu et al., 2020, J. Phys.: Condens. Matter 32, 015502). In our tests it is 0.7 eV too wide in TiO₂, whose shell is empty, and in LiCoO₂, whose cobalt has no moment, it is 6.5 eV where HSE06 gives 4.2.", "The remaining notes are on the crystal's structure and ground state.", "The gap in r²SCAN+rVV10 is typically 20 to 30% too narrow, by our tests."], "caution": "Some of these results are doubtful; see the notes after them.", "structure": {"cell": {"a": 6.346, "b": 6.54, "c": 7.294, "alpha": 66.94, "beta": 68.6, "gamma": 60.99}, "sites": [["Nb", "2i", 0.128, 0.2427, -0.0001], ["Se", "2i", 0.0837, 0.6048, 0.6672], ["Se", "2i", 0.2684, 0.4539, 0.1455], ["Cl", "2i", 0.1594, 0.9871, 0.7836], ["Cl", "2i", 0.4229, 0.8534, 0.2175]], "relaxed_in": "r²SCAN+rVV10", "starting_structure": "a measured one from the Crystallography Open Database"}, "values": {"host_band_gap_eV": 2.39, "stable_charges": [1, 0, -1], "transition_levels": [{"charges": "+1/0", "above_valence_band_eV": null, "below_conduction_band_eV": null}, {"charges": "0/-1", "above_valence_band_eV": null, "below_conduction_band_eV": null}]}, "ground_state": {"method": "r²SCAN+rVV10", "program": "our DFT code", "energy_above_hull_meV_per_atom": 0, "magnetic_order": "none"}, "notes_on_the_results": {"notes": ["As the Fermi level rises through the gap, the defect's charge goes from +1 to 0, then −1.", "At a charge of +1, its 2 nearest Nb (at first 2.61 Å away) move by 0.1 to 0.3 Å outwards, and its nearest Cl (at first 3.08 Å away) moves about 0.4 Å inwards. At a charge of 0, with one unpaired electron and 82% of the atoms' spin on two Nb and three Se, its 2 nearest Nb (at first 2.61 Å away) move about 0.2 Å outwards, and its nearest Cl (at first 3.08 Å away) moves about 0.35 Å inwards. At a charge of −1, its 2 nearest Nb (at first 2.61 Å away) move about 0.25 Å outwards, and its nearest Cl (at first 3.08 Å away) moves about 0.35 Å inwards.", "Where a closed shell's last filled and first empty orbitals lay close in energy and were at least partly localised, our DFT code relaxed it in r²SCAN+rVV10 both without spin and as a triplet. For the charge of +1, where they lay 0.96 eV apart, the triplet lies 0.44 eV higher than the closed shell. Our DFT code then ran DD-RSH-CAM on both spins, each held at its own structure in r²SCAN+rVV10. In DD-RSH-CAM the triplet at +1 is 0.40 eV higher than the closed shell. No state with opposed spins and no net moment was sought.", "At a charge of −1, DD-RSH-CAM leaves a force of 0.8 eV/Å, net of any in the perfect cell, on an atom, so that state might gain up to some tenths of an eV by relaxing.", "The charge 0 is stable by only 0.02 eV, which is within this method's error, so it may not be stable at all.", "Separate calculations, on this crystal or similar ones, suggest that, at a charge of −1, the vacancy may have a lower structure than this search found, in which an atom of another element has left its own site for the empty one. So the values that this is estimated to change most aren't given, and others may be off by some tenths of an eV. The other values and notes are for the structures that were found, which may persist behind a barrier that wasn't calculated."]}, "run_times": {"this_property": ["Our DFT code, r²SCAN DFPT permittivity and Born charges with their ground state (10 atoms, 100 k-points, further k-points of its own for the field's response): 3.0 min on 4 vCPUs (Intel Xeon 6975P-C).", "Our DFT code, RPA@r²SCAN dielectric matrix at one q-point with its ground state (10 atoms, 4 k-points, 992 empty bands, 150 eV screening cutoff): 29 s on 16 vCPUs (AMD EPYC).", "Our DFT code, DD-RSH-CAM single point (10 atoms, 72 k-points): 4.0 min on 16 vCPUs (AMD EPYC).", "Our DFT code, DD-RSH-CAM's screened stand-in single point with band energies (10 atoms, 72 k-points, bands at 3 k-points): 5.5 min on 16 vCPUs (AMD EPYC).", "Our DFT code, r²SCAN single point, 2 runs (10 atoms): 7 s (48 k-points) and 22 s (180 k-points) on 4 vCPUs.", "Our DFT code, r²SCAN single point with band energies, 4 runs (10 atoms): from 10 s (100 k-points, bands at 4 k-points) to 38 s (48 k-points, bands at 190 k-points) on 4 vCPUs (Intel Xeon), summing to 90 s.", "Our DFT code, HSE06 single point with band energies (10 atoms, 72 k-points, bands at 3 k-points): 4.8 min on 16 vCPUs (Intel Xeon Platinum 8259CL).", "Our DFT code, r²SCAN DFPT Γ-point phonons, permittivity and Born charges with their ground state (10 atoms, 100 k-points, further k-points of its own for the field's response): 57 s on 16 vCPUs (AMD EPYC).", "pydefect, finite-size charge corrections, 15 runs: 2 to 3 s each on 4 vCPUs, summing to 31 s.", "Our DFT code, r²SCAN+rVV10 relaxation of a supercell's atoms, to compare its spins, 2 runs (49 atoms, 1 k-point): 53 s (3 steps) and 6.2 min (spin-polarised, 4 steps) on 4 vCPUs (Intel Xeon).", "Our DFT code, DD-RSH-CAM single point of a supercell, to compare its spins, 2 runs (49 atoms, 1 k-point): 5.2 min and 29 min (spin-polarised) on 4 vCPUs (Intel Xeon).", "Its runs, timed or not, include those on the perfect crystal, and the semilocal search for the defect's structures."]}}